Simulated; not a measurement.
{"property": "hyperfine couplings of a paramagnetic defect, as ESR and ENDOR would see them", "host": "4H-SiC", "formula": "SiC", "defect": "Mo on a site of Si", "symbol": "Mo_Si", "charge": 1, "spin_S": "1/2", "lies_on": "the quasi-cubic site of Si", "method": "Every coupling is calculated by DFT, and not measured, in the plane-wave PAW program VASP 6.6.1 (a patched build), with the tensors as in Szász, Hornos, Marsman and Gali (Phys. Rev. B 88, 075202). Each is under its method's name: the screened hybrid HSE06; DD-PBE0, an unscreened hybrid with a share of 1/ε∞ = 0.151 of exact exchange (with ε∞ from r²SCAN in our DFT code); the meta-GGA r²SCAN; or the GGA PBEsol. With less exact exchange a trapped carrier tends to spread further. The cell has 160 sites, on r²SCAN's lattice from our DFT code, with the Γ point alone, a cutoff of 400 eV and the PAW files C, Mo_sv_GW and Si_GW. The starting structure and the spin came from an earlier search over sites, shapes and spins, in r²SCAN and HSE06 in our DFT code. HSE06 relaxed it at that spin, aiming at forces under 0.05 eV/Å. Each method was then made self-consistent at that one structure and spin, from HSE06's orbitals. To show the one k-point's error, which is probably smaller in the hybrids, PBEsol was also run on a 2×2×2 Monkhorst–Pack mesh. The contact term includes VASP's perturbative term for the core's polarisation at C and Mo, which VASP finds with a GGA's potential in every method. It leaves out the frozen core's polarisation at Si. The calculation is scalar-relativistic, with no spin–orbit coupling, and so has no g shift and no orbital term. It has no vibrations either. Nuclear spins, moments and abundances are from EasySpin's table, after Stone (IAEA INDC(NDS)-0658 and 0650).", "lab_check": "For transition-metal guests' own nuclei, the method missed its check against 28 measured couplings: HSE06's median error in a coupling's size was 39%, with 8 within 30%. DD-PBE0's was 39%, r²SCAN's 51% and PBEsol's 48%. Even the 16 d³ and d⁵ ions of V to Fe, which have little orbital moment, were all too small in size in HSE06, by 30 to 57%. The 5 d⁷ and d⁸ ions of Co, Ni and Cu, whose orbital term is left out, were all too large, by 15 to 216%. For nuclei other than transition-metal guests' own, the method passed its check against 73 measured couplings of 45 centres: HSE06's median error in a coupling's size was 7%, with 65 within 30%. DD-PBE0's was 7%, r²SCAN's 10% and PBEsol's 19%. HSE06's median error in 16 measured quadrupole couplings' sizes was 8%, and 58 of 71 centres had the point group of their source's model. Signs weren't checked, and many of the measured values were read from abstracts or from others' tables. Another 8 measured centres have no finished calculation.", "known_error": "In tests in HSE06 on a few centres, the largest coupling of the atom with the most spin changed by up to 7% in a cell twice as large (5 centres, in SiC, AlN, Si₃N₄ and HfO₂), by up to 3% with a higher cutoff and finer grids (9 centres), and by under 1% when relaxed further (10). In the first two of those tests, weaker couplings changed by up to 11% and 6%. All of those were at the Γ point. For five more centres in smaller cells of InGaZnO₄, In₂O₃ and ZnO, three of them at a mean-value point, the higher cutoff and finer grids changed none by over 4%. In narrower gaps the spin reaches further, and the errors are larger: for Se⁺ in Si, in PBEsol, 512 sites on a mesh changed the nearest Si's coupling by about 20%, and a weaker one by over a factor of two. Each PAW file was tested on a few small radicals or free ions, against all-electron X2C in PySCF in the same functional, with the coupling's operator by our own code. Each isotope below has VASP's error in a for the worst test with s-like spin, and for the worst with pure p or d spin, whose a comes from polarisation alone, where there was such a test. Those errors are percentages of the all-electron HSE06 value, and a positive one lies on the side away from zero. With p or d spin, much of r²SCAN's and PBEsol's difference from HSE06 in a is this error in the core's treatment, so b and the atoms' spins compare the functionals more fairly. The field gradients weren't tested in that way. Quadrupole couplings of B, Zn, Ga, Ge and In may be somewhat off. Searching 47 defects again, with three times the random moves, found a state that was over 0.1 eV lower at 5 of their 154 stable charges (3%), all in oxides.", "definitions": "Couplings are for H = S·A·I, with the state's whole spin S, and include the sign of the isotope's magnetic moment. The isotropic part a is the contact term. The axial part b is half of the dipolar principal value of largest size, so an axial tensor has a + 2b along its axis and a − b across it. At g = 2, 28.0 MHz splits a line by 1 mT. Vzz is the electric field gradient's principal value of largest size, and η is |Vxx − Vyy|/|Vzz|. In the methods other than HSE06, b and Vzz are from the principal values whose axes lie nearest to HSE06's. An atom's spin is the net spin, in electrons, of all the space that is nearer to it than to any other atom, so a vacancy's is shared among its neighbours. The parts by angular momentum are those within its PAW sphere, which misses much of a diffuse orbital and can take in some of a neighbour's. Places are in Å from the defect's middle. They and the axes are in the Cartesian frame of the primitive cell below. A small v is a vacancy.", "notes": ["In PBEsol the spin has clearly less symmetry than the point group given, so the values there are means over unlike nuclei or directions.", "Spin lies in the d shell of Mo. Except in high-spin d⁵ and octahedral d³, the missing orbital term can change its couplings by up to a factor of three, or even their sign."], "structure_in_HSE06": {"in_words": "One Mo lies on a 4-fold site of Si, with 4 C at 1.97 to 2.01 Å.", "atoms_as_element_x_y_z_spin": ["Mo 0.00 0.00 0.00 0.79", "C -1.63 0.95 -0.56 0.01", "C 0.04 -1.89 -0.59 0.02", "C 1.66 0.92 -0.60 0.02", "C -0.01 0.01 2.01 0.02"]}, "spin_on_all_atoms_by_element": {"HSE06": {"C": 0.08, "Mo": 0.79, "Si": 0.13}, "DD-PBE0": {"C": 0.1, "Mo": 0.76, "Si": 0.14}, "r²SCAN": {"C": 0.09, "Mo": 0.77, "Si": 0.14}, "PBEsol": {"C": 0.14, "Mo": 0.69, "Si": 0.17}, "PBEsol on the mesh": {"C": 0.15, "Mo": 0.7, "Si": 0.16}}, "isotopes": {"⁹⁵Mo": {"I": "5/2", "γ/2π_MHz/T": -2.788, "Q_barn": -0.022, "natural_abundance_percent": 15.92, "tests_on_radicals": {"with pure d spin": {"all_electron_a_in_HSE06_MHz": 182, "VASP's_error_percent": {"HSE06": -7, "r²SCAN": -14, "PBEsol": -7}}}}, "²⁹Si": {"I": "1/2", "γ/2π_MHz/T": -8.465, "natural_abundance_percent": 4.6832, "tests_on_radicals": {"with s-like spin": {"all_electron_a_in_HSE06_MHz": -416, "VASP's_error_percent": {"HSE06": 1, "r²SCAN": -5, "PBEsol": 2}}, "with pure p spin": {"all_electron_a_in_HSE06_MHz": -145, "VASP's_error_percent": {"HSE06": 3, "r²SCAN": -15, "PBEsol": 8}}, "VASP's_error_in_b_in_HSE06_percent": -1}}, "¹³C": {"I": "1/2", "γ/2π_MHz/T": 10.708, "natural_abundance_percent": 1.07, "tests_on_radicals": {"with s-like spin": {"all_electron_a_in_HSE06_MHz": 288, "VASP's_error_percent": {"HSE06": 1, "r²SCAN": 9, "PBEsol": 5}}, "with pure p spin": {"all_electron_a_in_HSE06_MHz": 83.2, "VASP's_error_percent": {"HSE06": 5, "r²SCAN": 40, "PBEsol": 19}}, "VASP's_error_in_b_in_HSE06_percent": 3}}}, "about_the_shells": "No symmetry was imposed on the runs. The approximate point group has those of the crystal's operations that keep the nearby atoms within 0.07 Å (0.2 Å in a flexible network, if its bonds match), and the main spins and their couplings within 15%, in HSE06 or on a mesh if one was run. Spins and tensors are averaged over it, since the supercell and its k-point often have less symmetry than the defect. Where they split like nuclei by more than that, the group found is too low. A shell is the nuclei of one element that lie about as far from the defect's middle and whose principal values match within about 5% of the largest, by symmetry or by chance. Its values are their mean, and its place, neighbours and axis are those of one of them. Only the defect's own atoms, those with the most spin and the most strongly coupled are given, and none that lies nearly as close to the defect's image in the next cell. The values are for one frozen structure, whose spin can be gathered on fewer atoms than ESR finds. A real centre that hops or tunnels between like distortions shows their average, and one on another of the host's sites may differ.", "approximate_point_group": "Cs", "shells": [{"nucleus": "⁹⁵Mo", "count": 1, "role": "the defect's own and the one with the most spin in HSE06", "place_Å": "0.00 0.00 0.00", "neighbours": "4 C at 1.97 to 2.01 Å", "spin_on_each_atom": {"HSE06": 0.787, "DD-PBE0": 0.76, "r²SCAN": 0.765, "PBEsol": 0.691, "PBEsol on the mesh": 0.696}, "spin_in_its_sphere_in_HSE06": {"s": 0.005, "p": -0.004, "d": 0.697}, "isotropic_a_MHz": {"HSE06": 57.0, "DD-PBE0": 53.9, "r²SCAN": 52.9}, "core's_part_of_a_in_HSE06_MHz": 15.7, "axial_b_MHz": {"HSE06": 26.7, "DD-PBE0": 25.9, "r²SCAN": 22.7, "PBEsol": 23.7, "PBEsol on the mesh": 25.4}, "principal_values_in_HSE06_MHz": [110, 30.3, 30.3], "axis_of_b_in_HSE06": "0.75 -0.44 -0.49", "quadrupole_coupling_eQVzz/h_MHz": {"HSE06": -5.31, "DD-PBE0": -5.13, "r²SCAN": -4.79, "PBEsol": -4.63, "PBEsol on the mesh": -5.03}, "η_in_HSE06": 0.34}, {"nucleus": "²⁹Si", "count": 2, "place_Å": "0.01 -1.81 -2.49", "from_the_nearest_atom_with_the_most_spin_Å": 3.08, "neighbours": "4 C at 1.87 to 1.90 Å", "spin_on_each_atom": {"HSE06": 0.014, "DD-PBE0": 0.015, "r²SCAN": 0.015, "PBEsol": 0.016, "PBEsol on the mesh": 0.016}, "spin_in_its_sphere_in_HSE06": {"s": 0.004, "p": 0.007, "d": 0.001}, "isotropic_a_MHz": {"HSE06": -41.7, "DD-PBE0": -43.5, "r²SCAN": -46.3, "PBEsol": -48.2, "PBEsol on the mesh": -46.9}, "axial_b_MHz": {"HSE06": -2.7, "DD-PBE0": -2.7, "r²SCAN": -2.68, "PBEsol": -2.64, "PBEsol on the mesh": -2.84}, "principal_values_in_HSE06_MHz": [-47.1, -39.3, -38.7], "axis_of_b_in_HSE06": "0.03 0.10 0.99"}, {"nucleus": "²⁹Si", "count": 6, "place_Å": "0.01 1.81 2.61", "from_the_nearest_atom_with_the_most_spin_Å": 3.18, "neighbours": "4 C at 1.88 to 1.90 Å", "spin_on_each_atom": {"HSE06": 0.015, "DD-PBE0": 0.015, "r²SCAN": 0.016, "PBEsol": 0.017, "PBEsol on the mesh": 0.016}, "spin_in_its_sphere_in_HSE06": {"s": 0.004, "p": 0.007}, "isotropic_a_MHz": {"HSE06": -36.7, "DD-PBE0": -38.3, "r²SCAN": -41.6, "PBEsol": -42.6, "PBEsol on the mesh": -38.6}, "axial_b_MHz": {"HSE06": -2.71, "DD-PBE0": -2.75, "r²SCAN": -2.78, "PBEsol": -2.79, "PBEsol on the mesh": -2.89}, "principal_values_in_HSE06_MHz": [-42.1, -34.1, -33.8], "axis_of_b_in_HSE06": "-0.09 0.92 0.37"}, {"nucleus": "¹³C", "count": 1, "place_Å": "-0.01 0.01 2.01", "from_the_nearest_atom_with_the_most_spin_Å": 2.01, "neighbours": "3 Si at 1.89 to 1.91 Å and 1 Mo at 2.01 Å", "spin_on_each_atom": {"HSE06": 0.018, "DD-PBE0": 0.02, "r²SCAN": 0.019, "PBEsol": 0.027, "PBEsol on the mesh": 0.028}, "spin_in_its_sphere_in_HSE06": {"s": -0.002, "p": -0.007}, "isotropic_a_MHz": {"HSE06": -15.4, "DD-PBE0": -14.3, "r²SCAN": -11.3, "PBEsol": -11.9, "PBEsol on the mesh": -12.2}, "core's_part_of_a_in_HSE06_MHz": 1.05, "axial_b_MHz": {"HSE06": 1.94, "DD-PBE0": 1.93, "r²SCAN": 1.86, "PBEsol": 1.89, "PBEsol on the mesh": 2.0}, "principal_values_in_HSE06_MHz": [-18.8, -15.8, -11.5], "axis_of_b_in_HSE06": "0.50 0.87 0.00"}, {"nucleus": "¹³C", "count": 2, "place_Å": "0.04 -1.89 -0.59", "from_the_nearest_atom_with_the_most_spin_Å": 1.98, "neighbours": "3 Si at 1.88 to 1.91 Å and 1 Mo at 1.98 Å", "spin_on_each_atom": {"HSE06": 0.016, "DD-PBE0": 0.019, "r²SCAN": 0.019, "PBEsol": 0.026, "PBEsol on the mesh": 0.027}, "spin_in_its_sphere_in_HSE06": {"s": -0.002, "p": -0.007}, "isotropic_a_MHz": {"HSE06": -13.6, "DD-PBE0": -12.5, "r²SCAN": -9.75, "PBEsol": -10.1, "PBEsol on the mesh": -10.4}, "core's_part_of_a_in_HSE06_MHz": 1.13, "axial_b_MHz": {"HSE06": 2.08, "DD-PBE0": 2.04, "r²SCAN": 1.97, "PBEsol": 1.96, "PBEsol on the mesh": 2.15}, "principal_values_in_HSE06_MHz": [-16.7, -14.6, -9.43], "axis_of_b_in_HSE06": "0.42 -0.28 0.86"}, {"nucleus": "¹³C", "count": 1, "place_Å": "-1.63 0.95 -0.56", "from_the_nearest_atom_with_the_most_spin_Å": 1.97, "neighbours": "3 Si at 1.88 to 1.92 Å and 1 Mo at 1.97 Å", "spin_on_each_atom": {"HSE06": 0.008, "DD-PBE0": 0.012, "r²SCAN": 0.01, "PBEsol": 0.019, "PBEsol on the mesh": 0.019}, "spin_in_its_sphere_in_HSE06": {"s": -0.002, "p": -0.011}, "isotropic_a_MHz": {"HSE06": -13.5, "DD-PBE0": -12.4, "r²SCAN": -11.0, "PBEsol": -10.3, "PBEsol on the mesh": -10.0}, "core's_part_of_a_in_HSE06_MHz": 1.94, "axial_b_MHz": {"HSE06": 1.41, "DD-PBE0": 1.34, "r²SCAN": 1.34, "PBEsol": 1.22, "PBEsol on the mesh": 1.49}, "principal_values_in_HSE06_MHz": [-16.1, -13.8, -10.7]}, {"nucleus": "¹³C", "count": 2, "place_Å": "0.01 1.78 4.50", "from_the_nearest_atom_with_the_most_spin_Å": 4.84, "neighbours": "4 Si at 1.88 to 1.89 Å", "spin_on_each_atom": {"HSE06": 0.004, "DD-PBE0": 0.004, "r²SCAN": 0.004, "PBEsol": 0.005, "PBEsol on the mesh": 0.005}, "spin_in_its_sphere_in_HSE06": {"p": 0.002}, "isotropic_a_MHz": {"HSE06": 2.32, "DD-PBE0": 2.44, "r²SCAN": 2.86, "PBEsol": 2.64, "PBEsol on the mesh": 2.92}, "core's_part_of_a_in_HSE06_MHz": -0.3, "axial_b_MHz": {"HSE06": 0.49, "DD-PBE0": 0.51, "r²SCAN": 0.53, "PBEsol": 0.55, "PBEsol on the mesh": 0.58}, "principal_values_in_HSE06_MHz": [3.3, 1.83, 1.82], "axis_of_b_in_HSE06": "-0.07 0.43 0.90"}, {"nucleus": "¹³C", "count": 2, "place_Å": "1.56 -2.67 -3.09", "from_the_nearest_atom_with_the_most_spin_Å": 4.37, "neighbours": "4 Si at 1.87 to 1.89 Å", "spin_on_each_atom": {"HSE06": 0.002, "DD-PBE0": 0.002, "r²SCAN": 0.002, "PBEsol": 0.003, "PBEsol on the mesh": 0.003}, "spin_in_its_sphere_in_HSE06": {"p": 0.001}, "isotropic_a_MHz": {"HSE06": 2.23, "DD-PBE0": 2.5, "r²SCAN": 2.68, "PBEsol": 3.28, "PBEsol on the mesh": 2.6}, "core's_part_of_a_in_HSE06_MHz": -0.14, "axial_b_MHz": {"HSE06": 0.38, "DD-PBE0": 0.39, "r²SCAN": 0.38, "PBEsol": 0.41, "PBEsol on the mesh": 0.44}, "principal_values_in_HSE06_MHz": [2.99, 1.88, 1.83], "axis_of_b_in_HSE06": "-0.52 0.46 0.72"}], "agreement_between_methods": {"about": "Each is against HSE06. The overlap is 1 − Σ|s − s′|/Σ(|s| + |s′|) over all atoms, and is 1 where their spins are the same. The counts and the mean are over the shells above that have a principal value of 5 MHz or more in HSE06, and the mean is of the changes' sizes, in the principal value whose axis lies nearest to that of HSE06's largest.", "DD-PBE0": {"overlap_of_the_atoms'_spins": 0.97, "shells_with_the_same_sign_of_a": "6 of 6", "same_strongest_shell": true, "mean_change_in_the_largest_principal_value_percent": 5}, "r²SCAN": {"overlap_of_the_atoms'_spins": 0.97, "shells_with_the_same_sign_of_a": "6 of 6", "same_strongest_shell": true, "mean_change_in_the_largest_principal_value_percent": 14}, "PBEsol": {"overlap_of_the_atoms'_spins": 0.91, "shells_with_the_same_sign_of_a": "6 of 6", "same_strongest_shell": true, "mean_change_in_the_largest_principal_value_percent": 18}}, "host_crystal": {"space_group": "P6_3mc", "primitive_cell_Å": ["3.0779 0.0000 0.0000", "-1.5390 2.6655 0.0000", "0.0000 0.0000 10.0772"], "supercell_matrix": [[0, 4, 0], [2, -1, -1], [-5, -2, 0]], "nearest_image_Å": 12.3}, "run_times": ["a rough start in PBEsol or PBEsol+U, an HSE06 relaxation, and the couplings in HSE06 and then in the three other methods, and in PBEsol on a mesh, in VASP (160 atoms): 6,871 s on 16 vCPUs (AMD EPYC)."]}